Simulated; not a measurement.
{"material": "amorphous SiO₂/largely crystalline HfO₂ with an oxide layer of 50% V and 50% Y, at 3.6×10¹⁴ cations/cm²", "family": "thinner and thicker dipole layers between amorphous silica and largely crystalline hafnia", "design": {"dopant": "V", "codopant": "Y", "share": 50, "cations": 4}, "added_cations_1e14_per_cm2": {"V": 1.81, "Y": 1.81}, "method": "Learned potentials made this structure. NEP89 quenched the two films, and PET-MAD relaxed them, and then, with every mass set to 25 u, melted the middle of the stack at 5000 K, held it at 3200 K for 4.5 ps, cooled it to 1400 K in 9 ps and then to 100 K, and relaxed it. r²SCAN at 500 eV (PAW, Γ point, dipole correction) then relaxed it for up to 12 steps, towards 0.12 eV/Å. Atoms tagged 0 stayed where the potentials put them, and those tagged 2 moved as one body. The undoped stacks' and crystalline oxides' values were calculated beforehand in the DFT code, with the same PAW files. A threshold shift is the vacuum step of a blank, which is the same stack with a layer of HfO₂, less this stack's. The blank's layer has as many cations as this one. What HSE06 adds to the blank is taken from a blank with eight. No cell was tested for whether bonds still join the silica to the hafnia.", "check_against_measurements": "At this dose the method failed its check. With La, Al and Y, mean shifts from the blank were 0.165 V off, where predicting no shift gives 0.166, though the three came out in the measured order. From the stack with no layer, which wasn't the check's zero, they were 0.05 V off. The measured values were interpolated or scaled from other doses, and the other elements and quantities are unchecked at this one. No measured shift was compared for V. Measured with Y alone, in other stacks: −0.14 V for 0.1 nm of its oxide, and −0.22 V for 0.7 nm (Zheng et al., IEEE Transactions on Electron Devices, 2022).", "limits": "There is no silicon channel, gate metal or fixed charge, and the layer was put at the interface by hand. The potentials have no explicit long-range electrostatics. PET-MAD's energies favour large dipoles more than r²SCAN's do, so it probably exaggerates differences between layers. The slab's free faces can set its gap. The melt's height is fixed by an assumed volume for each oxide, which the added thickness mostly repeats.", "note": "This is one small glass. Its step scatters from glass to glass by 0.6 to 1.2 V, depending on the layer, so only the mean of many is a prediction. A state's shares are as the DFT code divides it among the atoms, and another division would give other shares.", "zero_of_the_shifts": "The blank only adds HfO₂ to HfO₂, which should shift nothing, yet its vacuum step lies 0.21 ± 0.05 V from that of the stack with no layer, for an unknown cause. So the zero of these shifts is unsure by about that much, and those from the blank were mostly more negative than the measured ones. This layer's mean shift is negative from the blank and positive from the stack with no layer, so the calculation doesn't show which way it moves a threshold.", "threshold_shift_of_all_cells_V": {"mean": -0.202, "standard_error": 0.075, "cells": 128, "mean_from_the_stack_with_no_layer": 0.011}, "r2SCAN": {"vacuum_step_hafnia_less_silica_eV": -0.678, "slab_gap_eV": 3.017, "highest_filled_state_shares": {"Si": 0.0, "O": 0.95, "Hf": 0.05, "V": 0.0, "Y": 0.0}, "lowest_empty_state_shares": {"Si": 0.0, "O": 0.26, "Hf": 0.02, "V": 0.7, "Y": 0.02}, "threshold_shift_V": -0.866, "largest_force_left_eV_per_angstrom": 0.065, "dopants": {"V": {"effective_coordination_number": 3.76, "oxygen_bond_angstrom": 1.72, "share_of_its_oxygens_on_Si": 0.0, "share_of_its_oxygens_on_Hf": 0.62}, "Y": {"effective_coordination_number": 5.32, "oxygen_bond_angstrom": 2.266, "share_of_its_oxygens_on_Si": 0.2, "share_of_its_oxygens_on_Hf": 0.7}}, "Si_O_Si_bridges": 47, "oxygens_on_one_Si": 2, "O_O_bonds": 0}, "structure_from_the_learned_potentials": {"cell_angstrom": [10.5, 10.5, 28.0], "elements": "Si O Si Si Si O O O O Si O O Si O O O O O Si O O Si O O Si Si O Si O Si O O O O Si O O Si O Si O O O Si Si O Si Si Si O Si O O O Si O O O O O O O O Si O O O O O Si O O O Hf Hf Hf Hf Hf Hf O Hf O Hf O O O O O Hf Hf O O O O Hf O O O Hf O O O O O Hf O O O O Hf Hf Hf Hf O O O O O O O O Hf O Hf O O O Hf O O O O Hf O O O O Hf O Hf O O Hf O O O O O O O V Y Y O V O", "tags": "111101100011101111100011001001100010010001111001001111000110010000110111121221211111212122211222211112121211212212112211112112211122112222221222111111111111", "positions_angstrom": [[9.182, 8.618, 11.902], [9.04, 10.198, 11.886], [6.401, 7.636, 11.754], [2.276, 7.213, 9.47], [8.864, 7.868, 6.35], [10.054, 2.063, 11.853], [1.548, 5.988, 10.279], [5.533, 2.681, 6.688], [7.373, 4.471, 6.048], [2.384, 2.802, 8.903], [9.121, 6.167, 15.832], [9.29, 3.971, 10.331], [5.1, 4.87, 11.651], [10.433, 10.126, 8.579], [4.134, 10.023, 10.398], [8.703, 1.203, 9.784], [9.304, 8.013, 10.378], [3.259, 1.753, 9.704], [8.055, 7.474, 9.427], [9.747, 3.645, 5.399], [7.304, 3.575, 8.492], [9.928, 2.061, 5.779], [6.019, 6.115, 12.089], [1.736, 6.538, 13.019], [4.35, 5.27, 8.808], [6.373, 3.944, 7.198], [2.585, 8.15, 10.743], [0.784, 9.171, 7.566], [3.167, 4.187, 8.688], [1.954, 5.481, 11.787], [0.896, 4.284, 12.083], [6.188, 0.344, 5.669], [8.029, 0.079, 7.514], [1.421, 7.861, 8.252], [0.097, 3.33, 11.019], [2.064, 2.247, 7.44], [4.922, 0.519, 8.022], [5.809, 1.909, 12.068], [10.311, 8.581, 6.43], [8.949, 4.845, 6.18], [3.718, 6.763, 8.887], [1.54, 8.286, 15.005], [7.804, 7.99, 12.529], [8.519, 4.512, 9.039], [4.568, 0.837, 9.587], [1.906, 10.106, 6.883], [2.13, 1.106, 6.307], [8.739, 1.198, 11.422], [5.07, 1.144, 6.522], [5.334, 5.141, 7.539], [3.685, 9.024, 11.548], [5.052, 8.437, 12.178], [5.694, 1.573, 10.451], [7.912, 5.893, 9.572], [7.746, 10.481, 5.909], [3.649, 1.097, 5.723], [9.071, 6.394, 5.675], [5.25, 4.845, 10.052], [5.603, 3.513, 12.299], [9.815, 1.931, 7.408], [0.899, 1.515, 5.308], [4.776, 1.135, 13.019], [9.45, 4.824, 7.738], [9.256, 0.728, 8.347], [8.181, 7.773, 7.835], [7.981, 8.925, 5.469], [3.502, 5.078, 11.92], [7.429, 1.678, 12.211], [8.751, 1.072, 5.192], [1.546, 8.1, 13.416], [6.701, 8.012, 10.175], [1.059, 2.979, 9.785], [0.105, 8.682, 17.141], [7.097, 9.206, 22.379], [5.25, 7.651, 17.604], [8.847, 6.621, 21.28], [5.344, 1.37, 21.278], [3.616, 4.955, 18.711], [5.345, 6.619, 21.282], [6.921, 6.397, 17.237], [6.997, 4.897, 18.634], [10.438, 0.956, 17.127], [8.79, 2.338, 17.562], [1.925, 3.582, 15.444], [1.844, 0.0, 22.749], [9.092, 6.374, 18.872], [0.1, 5.213, 20.801], [1.799, 6.363, 19.15], [0.096, 9.208, 22.38], [1.845, 6.62, 21.285], [0.092, 10.462, 20.796], [1.807, 1.083, 19.025], [8.808, 3.802, 18.97], [3.593, 10.457, 20.794], [0.096, 3.956, 22.382], [7.096, 2.483, 20.99], [1.843, 2.806, 22.806], [5.344, 6.386, 19.213], [8.621, 7.715, 17.252], [1.751, 0.838, 15.185], [0.034, 8.468, 12.85], [8.847, 8.057, 22.807], [7.486, 3.79, 16.808], [5.345, 10.498, 22.751], [6.943, 10.262, 18.761], [0.096, 7.738, 20.99], [5.288, 3.928, 18.54], [7.316, 0.905, 17.082], [8.843, 10.499, 22.755], [3.629, 10.452, 18.606], [8.847, 1.37, 21.28], [3.596, 9.206, 22.378], [0.114, 10.117, 18.726], [1.845, 8.06, 22.808], [5.349, 1.041, 19.19], [8.602, 8.878, 15.472], [7.097, 10.456, 20.794], [3.595, 7.732, 20.993], [2.732, 9.216, 12.922], [8.759, 9.121, 18.802], [5.214, 9.056, 19.013], [1.788, 2.147, 16.869], [0.095, 2.49, 20.987], [0.363, 4.726, 15.381], [3.648, 6.366, 17.219], [7.096, 7.733, 20.991], [8.842, 5.248, 22.752], [1.979, 7.692, 17.3], [8.813, 1.119, 19.185], [6.677, 5.341, 14.559], [5.346, 2.806, 22.804], [3.592, 5.205, 20.798], [0.182, 4.997, 18.644], [2.03, 3.776, 18.369], [7.093, 5.207, 20.796], [3.594, 2.483, 20.991], [5.343, 5.247, 22.754], [3.594, 3.954, 22.382], [8.847, 2.807, 22.808], [1.843, 1.372, 21.276], [3.582, 1.214, 16.966], [5.346, 8.057, 22.805], [7.096, 3.954, 22.38], [1.845, 5.249, 22.761], [6.849, 8.91, 17.129], [1.944, 9.077, 18.79], [10.358, 3.583, 16.978], [0.853, 5.981, 16.889], [8.594, 0.802, 14.873], [9.151, 4.011, 14.526], [7.475, 10.272, 15.608], [3.832, 0.238, 14.834], [0.001, 10.081, 15.244], [3.7, 8.959, 16.874], [7.926, 4.896, 15.42], [6.017, 10.109, 14.844]]}, "structure_after_r2SCAN": {"cell_angstrom": [10.5, 10.5, 28.0], "elements": "Si O Si Si Si O O O O Si O O Si O O O O O Si O O Si O O Si Si O Si O Si O O O O Si O O Si O Si O O O Si Si O Si Si Si O Si O O O Si O O O O O O O O Si O O O O O Si O O O Hf Hf Hf Hf Hf Hf O Hf O Hf O O O O O Hf Hf O O O O Hf O O O Hf O O O O O Hf O O O O Hf Hf Hf Hf O O O O O O O O Hf O Hf O O O Hf O O O O Hf O O O O Hf O Hf O O Hf O O O O O O O V Y Y O V O", "tags": "111101100011101111100011001001100010010001111001001111000110010000110111121221211111212122211222211112121211212212112211112112211122112222221222111111111111", "positions_angstrom": [[9.217, 8.652, 11.845], [9.03, 10.228, 11.869], [6.445, 7.685, 11.74], [2.297, 7.248, 9.47], [8.864, 7.868, 6.35], [10.086, 2.074, 11.832], [1.546, 6.062, 10.308], [5.533, 2.681, 6.688], [7.373, 4.471, 6.048], [2.384, 2.802, 8.903], [9.368, 6.576, 15.532], [9.297, 3.999, 10.334], [5.111, 4.918, 11.637], [10.433, 10.126, 8.579], [4.292, 10.027, 10.342], [8.719, 1.23, 9.77], [9.321, 8.041, 10.324], [3.216, 1.71, 9.702], [8.056, 7.484, 9.418], [9.747, 3.645, 5.399], [7.304, 3.575, 8.492], [9.928, 2.061, 5.779], [6.023, 6.173, 12.006], [1.714, 6.563, 13.06], [4.35, 5.27, 8.808], [6.373, 3.944, 7.198], [2.674, 8.203, 10.707], [0.784, 9.171, 7.566], [3.167, 4.187, 8.688], [1.969, 5.519, 11.791], [0.926, 4.313, 12.066], [6.188, 0.344, 5.669], [8.029, 0.079, 7.514], [1.421, 7.861, 8.252], [0.108, 3.358, 11.015], [2.064, 2.247, 7.44], [4.922, 0.519, 8.022], [5.823, 1.994, 11.942], [10.311, 8.581, 6.43], [8.949, 4.845, 6.18], [3.718, 6.763, 8.887], [1.643, 8.492, 14.86], [7.865, 7.997, 12.491], [8.513, 4.523, 9.041], [4.588, 0.888, 9.563], [1.906, 10.106, 6.883], [2.13, 1.106, 6.307], [8.756, 1.231, 11.403], [5.07, 1.144, 6.522], [5.334, 5.141, 7.539], [3.78, 9.09, 11.508], [5.116, 8.5, 12.198], [5.708, 1.743, 10.313], [7.901, 5.904, 9.57], [7.746, 10.481, 5.909], [3.649, 1.097, 5.723], [9.071, 6.394, 5.675], [5.243, 4.828, 10.043], [5.619, 3.573, 12.302], [9.815, 1.931, 7.408], [0.899, 1.515, 5.308], [4.74, 1.157, 12.753], [9.45, 4.824, 7.738], [9.256, 0.728, 8.347], [8.181, 7.773, 7.835], [7.981, 8.925, 5.469], [3.518, 5.158, 11.922], [7.427, 1.742, 12.121], [8.751, 1.072, 5.192], [1.609, 8.199, 13.302], [6.721, 8.062, 10.158], [1.059, 3.014, 9.772], [0.308, 9.083, 16.879], [7.335, 9.624, 22.048], [5.488, 8.05, 17.266], [9.085, 7.04, 20.95], [5.582, 1.788, 20.947], [3.858, 5.366, 18.392], [5.582, 7.038, 20.951], [7.165, 6.795, 16.909], [7.233, 5.305, 18.324], [10.664, 1.358, 16.808], [9.026, 2.749, 17.242], [2.112, 3.958, 15.104], [2.081, 0.419, 22.418], [9.326, 6.776, 18.549], [0.338, 5.631, 20.47], [2.037, 6.772, 18.822], [0.334, 9.627, 22.049], [2.082, 7.038, 20.954], [0.33, 10.881, 20.465], [2.03, 1.501, 18.707], [9.044, 4.201, 18.664], [3.831, 10.876, 20.463], [0.334, 4.375, 22.051], [7.334, 2.901, 20.659], [2.081, 3.225, 22.475], [5.583, 6.806, 18.877], [8.857, 8.127, 16.956], [1.973, 1.17, 14.908], [0.132, 8.524, 12.674], [9.085, 8.476, 22.476], [7.709, 4.194, 16.507], [5.582, 10.917, 22.42], [7.167, 10.671, 18.436], [0.334, 8.157, 20.659], [5.526, 4.341, 18.237], [7.56, 1.312, 16.76], [9.081, 10.917, 22.424], [3.851, 10.868, 18.301], [9.084, 1.789, 20.949], [3.834, 9.624, 22.048], [0.339, 10.529, 18.414], [2.083, 8.478, 22.478], [5.585, 1.452, 18.856], [8.833, 9.269, 15.152], [7.335, 10.874, 20.464], [3.832, 8.151, 20.662], [2.782, 9.305, 12.818], [8.967, 9.527, 18.502], [5.426, 9.464, 18.66], [1.998, 2.556, 16.549], [0.333, 2.909, 20.656], [0.587, 5.149, 15.037], [3.884, 6.77, 16.892], [7.334, 8.151, 20.66], [9.08, 5.667, 22.421], [2.191, 8.058, 17.005], [9.057, 1.528, 18.858], [6.867, 5.786, 14.328], [5.583, 3.225, 22.473], [3.83, 5.624, 20.468], [0.412, 5.377, 18.319], [2.279, 4.186, 18.032], [7.331, 5.625, 20.465], [3.832, 2.902, 20.66], [5.581, 5.666, 22.423], [3.832, 4.373, 22.051], [9.085, 3.226, 22.477], [2.08, 1.79, 20.945], [3.799, 1.618, 16.665], [5.584, 8.476, 22.474], [7.334, 4.373, 22.049], [2.083, 5.668, 22.43], [7.08, 9.32, 16.799], [2.191, 9.498, 18.451], [10.587, 3.974, 16.657], [1.088, 6.345, 16.584], [8.858, 1.201, 14.563], [9.337, 4.449, 14.216], [7.72, 10.677, 15.303], [4.0, 0.446, 14.713], [0.214, 10.474, 14.961], [3.933, 9.354, 16.492], [8.139, 5.327, 15.151], [6.279, 10.536, 14.528]]}, "run_times": ["melt and quench of 2 cells with the learned potential PET-MAD, 64 runs (156 atoms): 1,928 to 7,287 s each on 4 vCPUs (AMD EPYC, Intel Xeon).", "r²SCAN relaxation, 128 runs (156 atoms): 80 to 894 s each on 16 vCPUs (AMD EPYC, Intel Xeon).", "HSE06 single point, 4 runs (156 atoms): 507 to 569 s each on 16 vCPUs (AMD EPYC)."]}